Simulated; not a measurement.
{"property": "adsorption energy", "adsorbate": "HfF4", "adsorbate_name": "hafnium tetrafluoride", "adsorbate_formula": "F4Hf", "surface": "TiN(111), with a full layer of O in the places of the next N", "series": ["Adsorption of compounds of Hf on TiN(111), with a full layer of O in the places of the next N, changing the ligands", "Adsorption of the compounds MF4 on TiN(111), with a full layer of O in the places of the next N, changing the central atom M", "Adsorption of HfF4 on TiN(111), changing how the surface is ended"], "definition": "The energy of the slab with one adsorbate, less those of the relaxed clean slab and the free adsorbate, so that a negative one means binding. It has no zero-point, thermal or spin–orbit term.", "method": "Plane-wave PAW DFT, with a dipole correction and Gaussian smearing of 0.2 eV, extrapolated to none. r²SCAN+rVV10 relaxed the slabs at a cutoff of 570 eV with a shifted 2×2 mesh, and their energies are single points with a shifted 3×3 mesh. rev-vdW-DF2 and vdW-DF2 each relaxed the lowest structure and its references again, with no search of its own (so a looser form may be lower in it) and with the slab scaled to its own lattice, at 510 eV (570 for vdW-DF2). The free adsorbate is in a box, at Γ with 0.01 eV of smearing. The DFT code's cutoffs are the middle of a smooth edge, and its single points have its search for lower electronic states. The slab's runs have no spin.", "slab": "The slab was cut from the bulk crystal, with 7 atomic layers, of which 4 are Ti. The lowest 3 are held at the bulk's places. A held layer of O covers its back. Its cell has 48 Ti, 36 N and 24 O, and one adsorbate on one side, which is 1.08 per nm².", "search": "The learned potential PET-MAD with D3 and another learned potential proposed poses from 208 starts and 48 further moves. DFT took a few steps in 10 trials, and went on to relax 3. The search was for the whole molecule, and didn't look for its reactions, whose products may lie much lower. Starts were put in contact, so a barrier may lie between the gas and a structure here.", "known_errors": "This sort of face wasn't checked against measurements. On others r²SCAN+rVV10 mostly bound small adsorbates too strongly, with mean errors of 23% for atoms, radicals and CO on bare metals, 31% for other molecules there and 41% on bare conducting compounds. Against the RPA on its own structures, on Cu, Ru, Mo and TiN, r²SCAN+rVV10 bound molecules more strongly by 0.42 eV on average (44%, in 38 cases), and atoms and radicals by 0.45 eV (12%, in 17). rev-vdW-DF2 did so by 21% and 13%. In 70 random cases, two searches that were at least as thorough as this one differed by over 0.05 eV in five (by up to 1.2 eV, or about 50%), and in a sixth only one of them found a minimum with the molecule whole. So a lower structure is missed in a few per cent or more. In 25 cases, 1.3 to 2 times the area moved the energy by 0.02 eV on average (1%), and 0.19 at most. On ten metallic faces two more held layers moved CO's and O's energies by 0.06 eV on average (2%), and by 0.13 at most.", "notes": ["The full, ordered layer is an idealised ending."], "doubts": ["Some of these results are doubtful; see the notes after them."], "adsorption_energy_eV": {"r²SCAN+rVV10": -1.1, "rev-vdW-DF2": null, "vdW-DF2": -1.47}, "why_null": {"rev-vdW-DF2": "It didn't keep this form in that functional. It is split into F3Hf (bonded to the surface's O) and F (bonded to the surface's Ti). Within the adsorbate 1 Hf–F bond opened. Within the slab 3 Ti–N bonds opened."}, "agreement": "The 2 functionals agree on the sign. They span 0.37 eV, or 34% of r²SCAN+rVV10's value.", "lower_product_from_another_start": {"about": "So in r²SCAN+rVV10 the whole adsorbate is at best metastable. The barrier to this wasn't calculated and may be high, and other products may lie lower.", "binding": "It is split into F3Hf (bonded to the surface's O and Ti) and F (bonded to the surface's Ti). Within the adsorbate 1 Hf–F bond opened. Within the slab 3 Ti–N bonds opened.", "energy_from_the_same_zero_eV": {"r²SCAN+rVV10": -1.79, "rev-vdW-DF2": -1.38, "vdW-DF2": -1.89}}, "in_r²SCAN+rVV10": {"geometry": {"about": "A bond here is a distance within 0.4 Å of the sum of two covalent radii, or 0.3 Å with H.", "binding": "Its Hf is bonded to 1 O of the surface; 1 of its F is bonded to 1 Ti of the surface. Within the slab 3 Ti–N bonds opened.", "bonds_to_the_surface": {"adsorbate Hf (which had bonds to 4 F) to surface O (which had bonds to 3 Ti)": {"ang": [2.07], "bond_index_ICOBI": [0.64]}, "adsorbate F (which had bonds to 1 Hf) to surface Ti (which had 3 N and 3 O among its neighbours)": {"ang": [1.87], "bond_index_ICOBI": [0.59]}}, "height_of_its_lowest_Hf_over_the_outermost_O_ang": 2.23, "its_most_changed_bonds_free_and_adsorbed_ang": {"Hf–F": [[1.886, 2.325], [1.886, 1.887], [1.886, 1.887], [1.886, 1.885]]}, "largest_move_in_the_slab_but_for_H_ang": {"Ti": 1.62}, "shortest_distance_to_its_periodic_images_ang": 6.15}, "parts_of_the_energy_eV": {"straining_the_slab": 2.08, "straining_the_adsorbate": 3.08, "between_its_periodic_images_without_the_slab": 0.02, "joining_the_two_in_those_shapes": -6.28}, "rVV10's_term_within_the_whole_eV": -0.25, "bader_charges_e": {"net_on_the_adsorbate's_atoms": -0.01, "at_its_closest_bonds_before_and_after": {"adsorbate Hf (which had bonds to 4 F)": [2.78, 2.78], "surface O (which had bonds to 3 Ti)": [-1.19, -1.38], "adsorbate F (which had bonds to 1 Hf)": [-0.69, -0.72], "surface Ti (which had 3 N and 3 O among its neighbours)": [2.09, 2.27]}}, "dipole_of_the_free_adsorbate_debye": 0.01, "work_function_clean_and_covered_eV": [5.64, 5.71], "d_band_centre_of_the_clean_site_from_the_fermi_level_eV": {"Ti": 0.7}, "vibrations": {"about": "Harmonic and unscaled. The slab is fixed but for atoms bonded to the adsorbate (unless 6.5 or more times as heavy as their partner), so some modes are partly the slab's. The zero-point change is with all of it fixed. The adsorbed list has only modes with over 12% of their kinetic energy on the adsorbate, so it may lack the Hf–O stretching against the surface, in which mostly the slab's lighter atom moves. Modes against the surface are rough, and those under 100 cm⁻¹ aren't listed.", "free_per_cm": [682, 663, 661, 661, 173, 173, 164, 163, 163], "adsorbed_per_cm": [686, 652, 644, 609, 567, 254, 234, 208, 189, 184, 164], "change_of_zero_point_energy_on_adsorption_eV": 0.03}, "other_relaxed_structures": [{"binding": "No atom of it is within bonding distance of the surface, and it has no ordinary hydrogen bond.", "energy_from_the_same_zero_eV": -0.44}], "structure": {"about": "In Å, from the slab's nearest atom, with z along the outward normal.", "cell_ang": [[10.347, 0.0, 0.0], [-5.174, 8.961, 0.0], [0.0, 0.0, 30.0]], "adsorbate": ["Hf 1.64 -2.83 1.57", "F 0.47 -0.82 1.61", "F 0.05 -3.34 2.46", "F 2.88 -1.70 2.45", "F 2.58 -4.45 1.77"], "nearest_atoms_of_the_slab": ["Ti 0.00 0.00 0.00", "O 1.66 -2.88 -0.50", "O -0.90 -1.44 -0.62", "O 1.69 0.06 -0.62", "O 4.29 -4.41 -0.70", "O 1.67 -5.92 -0.70", "Ti 2.59 -4.47 -1.64", "O -0.89 1.53 -0.50", "O 4.28 -1.44 -0.70", "O -0.90 -4.43 -0.70", "Ti 2.52 -1.41 -1.75", "Ti -0.03 -2.90 -1.75", "N -1.82 0.06 -2.91", "N 0.86 -1.49 -2.92", "N 0.86 1.60 -2.91"]}}, "as_the_other_functionals_relaxed_it": {"vdW-DF2": {"lattice_longer_by_percent": 2.5, "bond_from_its_Hf_to_O_ang": 2.12}}, "orbital_levels_from_the_vacuum_eV": {"about": "An empty level within 1.2 eV of the vacuum is left out.", "r²SCAN+rVV10": {"free_adsorbate": {"highest_filled": -10.6, "lowest_empty": -1.22}}}, "notes_on_the_results": {"doubts": ["It counts as whole, but has 1 Hf–F bond stretched by over 18%, and so has gone part of the way to a reaction."]}, "runs_below": "They are those on the slab with its adsorbate, and any that ran out of memory. The references' had like inputs, and are left out with their warnings. The first steps were stopped after six on purpose, which the DFT code can call a failure.", "run_times": ["relaxations with a learned potential, and not DFT (113 atoms): 23 s on one shared H100.", "search for poses with the learned potential PET-MAD-S 1.6.0 and D3 (113 atoms): 816 s on 16 vCPUs (AMD EPYC).", "r²SCAN+rVV10 first steps from several poses in the DFT code, 3 runs (113 atoms): 776 to 1,983 s each on 8 vCPUs (AMD EPYC, Intel Xeon).", "r²SCAN+rVV10 relaxation, 2 runs (113 atoms): 244 to 261 s each on 8 vCPUs (AMD EPYC).", "r²SCAN+rVV10 forces at displaced structures, for vibrations, in the DFT code (113 atoms): 4,988 s on 8 vCPUs (Intel Xeon).", "run in the DFT code that needed more memory, 2 runs: 558 to 1,035 s each on 8 vCPUs (AMD EPYC, Intel Xeon).", "r²SCAN+rVV10 single point (113 atoms): 1,291 s on 16 vCPUs (Intel Xeon).", "r²SCAN+rVV10 single point, 2 runs (113 atoms): 423 to 449 s each on 8 vCPUs (AMD EPYC).", "rev-vdW-DF2 relaxation, 2 runs (113 atoms): 215 to 419 s each on 8 vCPUs (AMD EPYC, Intel Xeon).", "rev-vdW-DF2 single point, 2 runs (113 atoms): 184 to 201 s each on 8 vCPUs (Intel Xeon).", "vdW-DF2 relaxation, 2 runs (113 atoms): 213 to 503 s each on 8 vCPUs (AMD EPYC, Intel Xeon).", "vdW-DF2 single point, 2 runs (113 atoms): 146 to 478 s each on 8 vCPUs (AMD EPYC, Intel Xeon)."]}